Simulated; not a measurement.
{"material": "amorphous SiO₂/largely crystalline HfO₂ with an oxide layer of 75% Zr and 25% Na", "family": "dipole layers between amorphous silica and largely crystalline hafnia", "design": {"dopant": "Zr", "codopant": "Na", "share": 25}, "added_cations_1e14_per_cm2": {"Na": 1.81, "Zr": 5.44}, "method": "Learned potentials made this structure. NEP89 quenched the two films, and PET-MAD relaxed them, and then, with every mass set to 25 u, melted the middle of the stack at 5000 K, held it at 3200 K for 4.5 ps, cooled it to 1400 K in 9 ps and then to 100 K, and relaxed it. r²SCAN at 500 eV (PAW, Γ point, dipole correction) then relaxed it for up to 12 steps, towards 0.12 eV/Å. Atoms tagged 0 stayed where the potentials put them, and those tagged 2 moved as one body. The undoped stacks' and crystalline oxides' values were calculated beforehand in the DFT code, with the same PAW files. A threshold shift is the vacuum step of a blank, which is the same stack with a layer of HfO₂, less this stack's.", "check_against_measurements": "This method missed its check: for six elements, differences between mean shifts were 0.32 V off, where 0.25 was allowed and predicting no change gives 0.44. That supports a large change's direction, and not its size. The other quantities are unchecked. No measured shift was compared for Na. No measured shift was compared for Zr.", "limits": "There is no silicon channel, gate metal or fixed charge, and the layer was put at the interface by hand. The potentials have no explicit long-range electrostatics. PET-MAD's energies favour large dipoles more than r²SCAN's do, so it probably exaggerates differences between layers. The slab's free faces can set its gap. The melt's height is fixed by an assumed volume for each oxide, which the added thickness mostly repeats.", "note": "This is one small glass. Its step scatters from glass to glass by 0.6 to 1.2 V, depending on the layer, so only the mean of many is a prediction. A state's shares are as the DFT code divides it among the atoms, and another division would give other shares.", "zero_of_the_shifts": "The blank only adds HfO₂ to HfO₂, which should shift nothing, yet its vacuum step lies 0.26 ± 0.05 V from that of the stack with no layer, for an unknown cause. So the zero of these shifts is unsure by about that much, and those from the blank were mostly more negative than the measured ones.", "threshold_shift_of_all_cells_V": {"mean": -0.462, "standard_error": 0.076, "cells": 128, "mean_from_the_stack_with_no_layer": -0.198}, "r2SCAN": {"vacuum_step_hafnia_less_silica_eV": 0.03, "slab_gap_eV": 3.395, "highest_filled_state_shares": {"O": 0.95, "Si": 0.0, "Hf": 0.05, "Zr": 0.0, "Na": 0.0}, "lowest_empty_state_shares": {"O": 0.33, "Si": 0.02, "Hf": 0.16, "Zr": 0.49, "Na": 0.0}, "threshold_shift_V": -1.296, "largest_force_left_eV_per_angstrom": 0.1, "dopants": {"Na": {"effective_coordination_number": 4.3, "oxygen_bond_angstrom": 2.376, "share_of_its_oxygens_on_Si": 0.5, "share_of_its_oxygens_on_Hf": 0.6}, "Zr": {"effective_coordination_number": 5.3, "oxygen_bond_angstrom": 2.086, "share_of_its_oxygens_on_Si": 0.45, "share_of_its_oxygens_on_Hf": 0.65}}, "Si_O_Si_bridges": 39, "oxygens_on_one_Si": 18, "O_O_bonds": 0}, "structure_from_the_learned_potentials": {"cell_angstrom": [10.5, 10.5, 29.0], "elements": "O O Si O O O O O O Si Si O Si Si Si O O O Si O O O Si O O O Si Si O O Si O O O Si O Si O O Si O O O O O Si O Si O Si Si O O Si Si Si O O O O O Si O O O O Si Si O O O O Hf O O Hf Hf O O Hf O O O Hf O O O O O O O O O Hf O O O Hf Hf O O Hf O Hf O O Hf O Hf O Hf O O O Hf O Hf Hf O O O O O Hf Hf O Hf Hf Hf Hf O O O O O O Hf O O O O Hf O O Zr Na O O O O Zr O O O O O O O Zr O Na Zr Zr Zr O", "tags": "011110111000001011111011111000010110111000100010011000110110111011010101211221211111222112112222112221111222212121111222221121121111112211222222111111111111111111111", "positions_angstrom": [[4.499, 5.243, 8.06], [1.991, 2.549, 9.716], [9.692, 3.843, 11.137], [9.155, 5.938, 16.223], [8.49, 9.528, 11.291], [5.368, 9.921, 7.89], [7.711, 8.651, 17.198], [0.494, 1.616, 14.505], [0.399, 4.828, 11.632], [0.792, 3.009, 8.71], [7.914, 2.068, 6.436], [8.447, 5.785, 8.569], [2.76, 0.124, 5.696], [0.438, 2.083, 5.925], [7.675, 5.756, 9.962], [2.792, 8.955, 5.282], [4.331, 7.008, 10.074], [7.53, 7.241, 10.484], [0.328, 5.575, 13.074], [8.401, 4.861, 11.098], [3.312, 8.652, 12.035], [0.823, 3.657, 5.541], [7.256, 8.556, 11.366], [6.188, 1.162, 9.894], [0.682, 8.75, 12.35], [5.898, 3.079, 11.845], [2.406, 1.712, 11.021], [3.788, 9.513, 8.083], [1.086, 4.467, 7.991], [6.609, 2.054, 5.431], [2.963, 7.455, 6.113], [6.254, 5.088, 9.738], [4.731, 3.863, 5.806], [7.351, 8.106, 12.975], [4.707, 5.5, 9.621], [4.02, 1.155, 5.277], [4.958, 4.372, 12.103], [2.317, 10.498, 13.534], [9.34, 2.744, 12.242], [8.201, 5.135, 7.112], [9.337, 1.757, 5.683], [6.716, 5.608, 6.543], [1.716, 0.236, 11.01], [8.079, 3.522, 7.14], [2.84, 0.066, 7.315], [6.01, 0.874, 8.305], [4.011, 4.574, 10.767], [5.057, 2.26, 5.963], [9.622, 5.495, 6.342], [1.976, 1.605, 13.863], [5.578, 1.574, 11.334], [3.342, 8.028, 7.59], [1.396, 0.926, 5.235], [5.08, 5.308, 6.53], [4.259, 8.478, 10.7], [8.718, 2.561, 17.907], [7.493, 1.018, 7.626], [5.731, 9.0, 11.057], [9.534, 6.597, 13.126], [1.676, 6.366, 6.13], [5.848, 5.717, 12.381], [6.992, 0.552, 13.932], [9.991, 3.205, 9.677], [4.261, 6.503, 5.732], [3.561, 9.484, 9.666], [2.883, 9.64, 17.48], [0.707, 5.04, 6.479], [1.965, 9.638, 12.173], [0.707, 1.94, 7.507], [3.989, 1.44, 11.146], [5.08, 1.998, 7.576], [6.161, 10.159, 15.015], [9.048, 4.63, 22.226], [6.686, 7.705, 19.519], [4.409, 6.998, 18.011], [3.797, 2.043, 23.331], [7.297, 2.044, 23.333], [5.426, 10.148, 20.059], [5.546, 5.992, 23.706], [0.319, 0.14, 19.488], [2.077, 7.006, 19.027], [0.089, 9.616, 17.801], [9.325, 7.202, 18.842], [9.616, 8.04, 16.889], [0.293, 8.766, 21.95], [9.05, 3.188, 23.755], [3.796, 8.766, 21.947], [7.153, 1.891, 14.847], [7.94, 4.311, 14.264], [3.801, 6.044, 21.747], [7.831, 3.875, 18.265], [1.535, 3.156, 16.758], [7.291, 8.764, 21.948], [9.041, 9.878, 22.233], [7.295, 6.046, 21.747], [9.042, 0.744, 23.705], [9.132, 4.976, 20.21], [0.248, 6.19, 19.686], [5.544, 9.882, 22.236], [7.301, 3.515, 21.939], [2.046, 3.185, 23.749], [1.485, 3.292, 18.749], [3.408, 4.101, 18.306], [3.68, 3.278, 16.42], [10.052, 2.104, 18.743], [0.297, 6.046, 21.746], [5.549, 4.632, 22.224], [5.546, 0.747, 23.712], [0.294, 7.289, 23.336], [8.972, 9.974, 20.041], [3.795, 7.29, 23.336], [6.752, 6.032, 17.585], [9.041, 8.434, 23.76], [1.94, 4.722, 20.173], [7.445, 4.646, 16.3], [0.996, 7.032, 16.428], [7.493, 6.062, 13.447], [0.295, 2.042, 23.33], [2.045, 5.99, 23.702], [3.799, 3.514, 21.937], [2.045, 0.743, 23.703], [0.293, 0.795, 21.746], [5.69, 3.438, 16.297], [7.136, 9.514, 19.161], [7.292, 7.29, 23.337], [9.123, 3.073, 16.352], [2.696, 7.751, 17.225], [2.045, 9.877, 22.231], [5.954, 7.692, 16.775], [7.421, 5.825, 19.535], [5.601, 5.002, 20.046], [7.683, 1.257, 17.816], [4.288, 1.564, 17.525], [3.138, 2.006, 14.906], [3.803, 0.795, 21.748], [2.045, 8.433, 23.758], [3.688, 0.113, 19.027], [1.982, 2.4, 12.438], [7.292, 0.796, 21.749], [0.297, 3.515, 21.935], [5.542, 8.436, 23.765], [2.049, 4.629, 22.224], [9.045, 5.992, 23.704], [5.548, 3.19, 23.75], [6.058, 1.081, 16.613], [4.293, 9.562, 14.055], [8.576, 0.356, 13.634], [1.733, 6.318, 13.432], [4.052, 4.354, 13.44], [0.134, 4.398, 14.225], [0.5, 5.018, 16.184], [6.088, 0.647, 12.58], [0.267, 4.84, 18.184], [2.848, 5.167, 15.812], [5.588, 9.789, 17.596], [6.499, 6.415, 15.148], [2.041, 1.426, 19.038], [2.053, 9.756, 20.096], [9.388, 8.933, 13.144], [9.664, 8.788, 15.068], [1.275, 0.638, 16.474], [3.773, 5.689, 19.535], [3.489, 6.094, 14.254], [9.175, 2.514, 14.197], [4.051, 7.706, 15.489]]}, "structure_after_r2SCAN": {"cell_angstrom": [10.5, 10.5, 29.0], "elements": "O O Si O O O O O O Si Si O Si Si Si O O O Si O O O Si O O O Si Si O O Si O O O Si O Si O O Si O O O O O Si O Si O Si Si O O Si Si Si O O O O O Si O O O O Si Si O O O O Hf O O Hf Hf O O Hf O O O Hf O O O O O O O O O Hf O O O Hf Hf O O Hf O Hf O O Hf O Hf O Hf O O O Hf O Hf Hf O O O O O Hf Hf O Hf Hf Hf Hf O O O O O O Hf O O O O Hf O O Zr Na O O O O Zr O O O O O O O Zr O Na Zr Zr Zr O", "tags": "011110111000001011111011111000010110111000100010011000110110111011010101211221211111222112112222112221111222212121111222221121121111112211222222111111111111111111111", "positions_angstrom": [[4.499, 5.243, 8.06], [1.979, 2.524, 9.724], [9.659, 3.788, 11.161], [8.968, 5.778, 16.302], [8.421, 9.493, 11.388], [5.368, 9.921, 7.89], [7.529, 8.457, 17.291], [0.408, 1.514, 14.499], [0.355, 4.753, 11.722], [0.792, 3.009, 8.71], [7.914, 2.068, 6.436], [8.447, 5.785, 8.569], [2.76, 0.124, 5.696], [0.438, 2.083, 5.925], [7.676, 5.749, 9.971], [2.792, 8.955, 5.282], [4.312, 7.001, 10.059], [7.515, 7.245, 10.463], [0.238, 5.488, 13.168], [8.404, 4.822, 11.059], [3.22, 8.606, 12.011], [0.823, 3.657, 5.541], [7.202, 8.496, 11.42], [6.162, 1.142, 9.898], [0.611, 8.754, 12.467], [5.856, 3.048, 11.842], [2.367, 1.678, 11.04], [3.788, 9.513, 8.083], [1.086, 4.467, 7.991], [6.609, 2.054, 5.431], [2.963, 7.455, 6.113], [6.258, 5.086, 9.713], [4.731, 3.863, 5.806], [7.278, 8.026, 13.018], [4.711, 5.496, 9.624], [4.02, 1.155, 5.277], [4.966, 4.374, 12.117], [2.319, 10.467, 13.545], [9.26, 2.689, 12.26], [8.201, 5.135, 7.112], [9.337, 1.757, 5.683], [6.716, 5.608, 6.543], [1.662, 0.204, 11.029], [8.079, 3.522, 7.14], [2.84, 0.066, 7.315], [6.01, 0.874, 8.305], [4.023, 4.579, 10.776], [5.057, 2.26, 5.963], [9.622, 5.495, 6.342], [1.908, 1.552, 13.892], [5.536, 1.546, 11.343], [3.342, 8.028, 7.59], [1.396, 0.926, 5.235], [5.08, 5.308, 6.53], [4.208, 8.457, 10.71], [8.555, 2.384, 17.95], [7.493, 1.018, 7.626], [5.675, 8.949, 11.129], [9.45, 6.51, 13.209], [1.676, 6.366, 6.13], [5.948, 5.648, 12.364], [6.871, 0.522, 13.992], [10.003, 3.18, 9.691], [4.261, 6.503, 5.732], [3.557, 9.485, 9.662], [2.704, 9.508, 17.657], [0.707, 5.04, 6.479], [1.901, 9.612, 12.202], [0.707, 1.94, 7.507], [3.95, 1.4, 11.14], [5.08, 1.998, 7.576], [5.994, 10.118, 15.024], [8.801, 4.427, 22.348], [6.454, 7.514, 19.517], [4.166, 6.83, 18.175], [3.55, 1.84, 23.453], [7.05, 1.841, 23.455], [5.203, 9.938, 20.168], [5.299, 5.789, 23.828], [0.089, -0.029, 19.61], [1.831, 6.838, 19.165], [-0.083, 9.439, 17.906], [9.132, 7.031, 18.928], [9.427, 7.877, 16.998], [0.046, 8.563, 22.072], [8.802, 2.984, 23.877], [3.549, 8.562, 22.069], [7.045, 1.837, 14.927], [7.826, 4.211, 14.331], [3.553, 5.841, 21.87], [7.657, 3.683, 18.329], [1.355, 2.958, 16.889], [7.044, 8.561, 22.07], [8.794, 9.675, 22.355], [7.047, 5.842, 21.87], [8.795, 0.541, 23.828], [8.884, 4.8, 20.32], [0.003, 6.002, 19.815], [5.297, 9.679, 22.358], [7.054, 3.312, 22.062], [1.798, 2.982, 23.871], [1.265, 3.128, 18.871], [3.184, 3.943, 18.452], [3.505, 3.107, 16.596], [9.858, 1.919, 18.823], [0.05, 5.843, 21.868], [5.302, 4.429, 22.346], [5.298, 0.544, 23.834], [0.046, 7.086, 23.458], [8.751, 9.786, 20.153], [3.548, 7.087, 23.458], [6.514, 5.782, 17.686], [8.794, 8.23, 23.882], [1.692, 4.549, 20.3], [7.262, 4.458, 16.376], [0.825, 6.858, 16.537], [7.418, 6.018, 13.626], [0.048, 1.839, 23.452], [1.797, 5.787, 23.824], [3.552, 3.311, 22.06], [1.798, 0.54, 23.825], [0.046, 0.592, 21.869], [5.504, 3.269, 16.399], [6.924, 9.347, 19.268], [7.044, 7.086, 23.459], [9.01, 2.934, 16.422], [2.474, 7.626, 17.403], [1.797, 9.674, 22.353], [5.759, 7.496, 16.978], [7.164, 5.606, 19.646], [5.359, 4.812, 20.169], [7.527, 1.087, 17.843], [4.1, 1.397, 17.658], [3.03, 1.979, 14.961], [3.555, 0.592, 21.871], [1.797, 8.23, 23.881], [3.452, -0.009, 19.216], [1.944, 2.353, 12.464], [7.045, 0.592, 21.872], [0.05, 3.312, 22.058], [5.295, 8.233, 23.887], [1.801, 4.426, 22.346], [8.798, 5.789, 23.826], [5.3, 2.986, 23.873], [5.872, 0.914, 16.693], [4.195, 9.336, 14.116], [8.466, 0.297, 13.733], [1.622, 6.245, 13.552], [4.054, 4.388, 13.446], [0.018, 4.297, 14.302], [0.318, 4.849, 16.302], [6.044, 0.635, 12.595], [0.06, 4.677, 18.288], [2.668, 4.966, 15.926], [5.448, 9.637, 17.667], [6.315, 6.3, 15.265], [1.83, 1.282, 19.238], [1.809, 9.575, 20.22], [9.299, 8.89, 13.239], [9.443, 8.635, 15.16], [1.073, 0.514, 16.558], [3.523, 5.525, 19.682], [3.342, 5.96, 14.438], [9.074, 2.44, 14.225], [3.867, 7.566, 15.668]]}, "run_times": ["melt and quench of 2 cells with the learned potential PET-MAD, 64 runs (165 atoms): 2,110 to 6,546 s each on 4 vCPUs (AMD EPYC, Intel Xeon).", "r²SCAN relaxation, 128 runs (165 atoms): 109 to 1,124 s each on 16 vCPUs (AMD EPYC, Intel Xeon).", "HSE06 single point, 4 runs (165 atoms): 453 to 757 s each on 16 vCPUs (AMD EPYC)."]}